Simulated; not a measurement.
{"formula": "ZnNiF4", "space_group": "C2/c", "property": "altermagnetism and spin splitting", "method": {"name": "r²SCAN+U (U = 2.4 eV on Ni)", "program": "dft", "known_error": "Its classing of a given order agreed with a second analysis for all 137 antiferromagnets in our tests, so it is as sure as the calculated order and structure."}, "notes": ["These values belong to the calculated collinear order, which may well not be the real one, and another order would have others.", "The remaining notes are on the crystal's structure and ground state.", "In our tests on five chlorides and bromides, the gap in r²SCAN with a U was up to 1.5 eV too narrow. We have tested no fluoride, whose gap may be several eV too narrow.", "r²SCAN+U can choose the wrong magnetic order, or give one to a crystal that really has none."], "caution": "The crystal's structure or ground state is in some doubt; see the notes after the results.", "structure": {"cell": {"a": 6.852, "b": 10.877, "c": 4.916, "beta": 133.9}, "sites": [["Zn", "4e", 0, 0.1624, 0.25], ["Ni", "4e", 0, 0.5814, 0.25], ["F", "8f", 0.1883, 0.2981, 0.6881], ["F", "8f", 0.2439, 0.4519, 0.3039]], "relaxed_in": "r²SCAN+U (U = 2.4 eV on Ni)", "starting_structure": "a calculated one from the Alexandria database"}, "values": {"is_altermagnet": false, "largest_spin_moment_within_a_sphere_μB": 1.76}, "ground_state": {"method": "r²SCAN+U", "program": "dft", "energy_above_hull_meV_per_atom": 61, "magnetic_order": "antiferromagnetic", "kind_of_order_is_decided_in_this_method": false}, "notes_on_the_results": {"notes": ["In the calculated order, spins are parallel out to 3.03 Å, and opposed in all of the Ni–Ni pairs at 4.42 Å and in none at 4.92 Å. The real crystal's pattern can be another.", "It isn't an altermagnet, since a translation takes one spin's atoms to the other's, which makes the two spins' bands the same at every k-point. None of the orders that were searched is one.", "The remaining notes are on the crystal's structure and ground state.", "The magnetic order is undecided, since the lowest states are too close to rank with confidence.", "The gap depends on the order: in r²SCAN+U and on the same k-points, another state, with a net moment of 2.0 μB per formula unit, has a gap that is 0.12 eV narrower."]}}